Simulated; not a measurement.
{"formula": "SrNiPtGa2", "space_group": "P4/nmm", "property": "Bader charges", "method": {"name": "r²SCAN, with Bader's analysis of the density", "program": "our DFT code", "known_error": "In our tests on over 100 crystals, our DFT code's and VASP's mean charges of an element differed by 0.01 e in the median, and by about 0.3 e at most, in perchlorates, where our DFT code's match a calculation with all the electrons."}, "notes": ["Sites are numbered by element in the order of the structure's list, and are given only where an element's atoms differ by 0.05 e or more.", "A Bader charge is not an oxidation state: in a salt it's usually smaller, and in an alloy it also counts how the atoms share the space.", "Our own script averages the atoms' charges, and gives any maximum of the density on a bond between two like atoms of a non-metal or metalloid to those atoms.", "Electrons between the atoms, as in an electride, count as an atom's unless the density has a maximum there.", "The values leave out spin–orbit coupling."], "values": {"mean_charges_e": {"Sr": 1.41, "Ni": -0.48, "Pt": -1.43, "Ga": 0.25}, "charges_of_unlike_sites_e": {"Ga1": 0.51, "Ga2": 0.0}, "mean_basin_volumes_Å3": {"Sr": 17.7, "Ni": 16.9, "Pt": 27.2, "Ga": 16.0}}, "structure": {"origin_choice": 2, "cell": {"a": 4.321, "c": 10.042}, "sites": [["Sr", "2c", 0.25, 0.25, 0.2388], ["Ni", "2a", 0.75, 0.25, 0], ["Pt", "2c", 0.25, 0.25, 0.6361], ["Ga", "2b", 0.75, 0.25, 0.5], ["Ga", "2c", 0.25, 0.25, 0.894]], "relaxed_in": "r²SCAN", "starting_structure": "a calculated one from the Open Quantum Materials Database"}, "ground_state": {"method": "r²SCAN", "program": "our DFT code", "energy_above_hull_meV_per_atom": 28, "magnetic_order": "none"}, "run_times": {"this_property": ["Our DFT code, r²SCAN single point with Bader charges (10 atoms, 486 k-points): 36 s on 4 vCPUs (AMD EPYC)."]}}